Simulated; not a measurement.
{"formula": "MoRu3", "space_group": "Imm2", "property": "optical response and colour of a metal", "method": {"name": "r²SCAN", "program": "dft", "known_error": "In our tests on 21 metals, its reflectance near 633 nm missed the measured one by 4 percentage points in the median, but by 19 to 28 in copper, TiN and AuAl₂, and in an earlier test by 38 in VN."}, "notes": ["The spectrum is that of independent particles, without local fields or spin–orbit coupling. The free electrons' damping isn't calculated, but taken as 0.1 eV. The transitions between bands are smeared by 0.1 eV, and their lifetimes, which would smooth peaks and dips, are left out.", "A reflectance is a flat surface's at normal incidence, and the colour is that of its mirror reflection in daylight. They and ε are means over polarisations. The film is free-standing and has that mean ε, and the sunlight is AM1.5G. The sphere is far smaller than the wavelength, and a value for a range is a mean over photon energy. The dip is the lowest clear local minimum from 390 to 750 nm, and its place is only rough.", "The lowest plasmon is taken as the first energy at which ε₁ rises through zero with an ε₂ under 2, or under 5 if that zero is sharp. The strongest peak of energy loss can lie far higher. Over 8 eV ε₁ often grazes zero, so the plasmon can be many eV wide, and another zero could have counted. Its energy hasn't been tested against measurement."], "caution": "The crystal's structure or ground state is in some doubt; see the notes after the results.", "structure": {"cell": {"a": 2.733, "b": 8.647, "c": 4.731}, "sites": [["Mo", "2a", 0, 0, 0], ["Ru", "2b", 0, 0.5, 0.0032], ["Ru", "4d", 0, 0.2483, 0.6708]], "relaxed_in": "r²SCAN", "starting_structure": "a calculated one from the Alexandria database"}, "values": {"unscreened_plasma_energy_of_free_electrons_eV": 6.84, "least_unscreened_plasma_energy_over_polarisations_eV": 6.35, "polarisation_of_plasmon_and_onset": "along b", "lowest_plasmon_eV": 10.95, "interband_onset_eV": null, "reflectance_percent": {"450 nm": 68, "550 nm": 67, "633 nm": 67, "650 nm": 67}, "permittivity_at_633_nm": {"ε1": 0.9, "ε2": 47}, "dip_in_reflectance": {"wavelength_nm": 740, "reflectance_percent": 66}, "interband_ε2": {"0.5 eV": 125, "0.75 eV": 64, "1 eV": 50, "1.25 eV": 49, "1.5 eV": 44, "2 eV": 46, "3 eV": 33, "5 eV": 13}, "colour_CIELAB": {"L*": 86, "a*": 0, "b*": -1, "C*": 1}, "sunlight_absorbed_by_an_opaque_piece_percent": 30, "daylight_through_a_10_nm_film_percent": 8, "width_of_hyperbolic_range_eV": 0.0, "absorption_of_a_small_sphere_in_water_um2_per_um3": {"400 to 700 nm": 6.3, "700 to 1350 nm": 2.8}, "mean_interband_ε2_from_800_to_2500_nm": 60}, "ground_state": {"method": "r²SCAN", "program": "dft", "energy_above_hull_meV_per_atom": 32, "magnetic_order": "none"}, "notes_on_the_results": {"notes": ["The free electrons' plasma energy is 6.84 eV (7.1 along a, 7.1 along b and 6.4 along c). The plasmon is given for light polarised along b, where the crystal conducts best. With the transitions between bands, the lowest plasmon lies at 10.95 eV, where that polarisation's ε₁ rises through zero and ε₂, with the free electrons' part, is 0.87.", "For light polarised along b, the ε₂ of the transitions between bands is already over 1 at 0.3 eV, the lowest energy that is looked at, so no onset is given. A clear window, in which it stays under 1 just above the plasmon, is looked for only where the plasmon lies under 5 eV.", "At 633 nm, by axis, ε is 4.0 + 48i along a, −15 + 41i along b and 14 + 51i along c. Depending on the polarisation, it reflects 66% along a, 71% along b and 65% along c, a contrast of 7 points by the unrounded values.", "The absorption of a small sphere of it in water has no strong, clear peak between 0.5 and 5 eV, but rises to 29 μm² per μm³ by 5 eV. The sphere's plasmon needs ε₁ near −3.5 and a small ε₂.", "From 1.33 eV to 2.36 eV, ε₁ is negative for one polarisation and positive for another. But to count as hyperbolic it has to be larger in size than ε₂ in both, and no such range is 0.05 eV wide. Within that stretch it comes nearest at 1.86 eV, where ε is 5.4 + 49i along a, −16 + 45i along b and 16 + 46i along c.", "The remaining notes are on the crystal's structure and ground state.", "The crystal lies 32 meV per atom above another structure of this formula, one from the Materials Project in space group P6_3/mmc."]}, "run_times": {"this_property": ["r²SCAN single point with independent-particle optics (4 atoms, 1,080 k-points, 39 empty bands): 9.9 min on 4 vCPUs (Intel Xeon)."]}}